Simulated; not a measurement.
{"formula": "TlMgMnTe3", "space_group": "P2_1/m", "property": "orbital make-up of the electronic states", "method": {"name": "r²SCAN+rVV10, with Löwdin's projections of the states", "program": "our DFT code", "known_error": "In our tests on 61 crystals, our DFT code and VASP agreed within 0.05 eV on a centre and 1 point on a share nine times in ten, but another choice of orbitals often changes a share by 10 to 60% of itself, and typically moves a centre by 0.1 eV, or by 0.3 for an early metal's d and 0.7 for a metal's p."}, "notes": ["Our DFT code projects the states on free atoms' orbitals, made orthogonal by Löwdin's method, and our own script averages over energy, so counts and shares are approximate.", "A shell's centre is the mean energy of the middle 80% of its filled states, over all its element's atoms, and its marks are the means around their 10% and 90% points. Its count includes its share of the bonds, so a formally empty shell has one too.", "Energies are from the valence-band top, and states are counted down to −12 eV, or −17 for Tl 6s, Tl 6p, Te 5s and Te 5p. A shell may have gaps between its marks, so its centre is a mean and needn't be a level. Weight in a distant band can pull a mark far out, and the centre too.", "The shares of the highest filled and the lowest empty state are means over any states that are degenerate with them. Those within 0.3 eV can differ, since a flatter band nearby can outweigh that state.", "The rest of the states lies in shells that aren't named, such as most elements' outer s, or in no orbital, as between the atoms. Most metals' empty p shells aren't projected on, so their neighbours' counts and shares take in part of that weight.", "These states are calculated without spin–orbit coupling, which would split Te 5p and Tl 6p, and could mix or swap the make-up of the band edges.", "The remaining notes are on the crystal's structure and ground state.", "The ground state's band edges weren't searched for again with spin–orbit coupling, so its gap with that may be too wide. The ground state's two gaps alone don't show whether spin–orbit coupling has inverted the bands.", "r²SCAN+rVV10 can choose the wrong magnetic order, or give one to a crystal that really has none."], "caution": "The crystal's structure or ground state is in some doubt; see the notes after the results.", "structure": {"cell": {"a": 7.777, "b": 4.125, "c": 12.054, "beta": 108.25}, "sites": [["Tl", "2e", 0.2042, 0.25, 0.1881], ["Mg", "2e", 0.3964, 0.25, 0.8795], ["Mn", "2e", 0.8352, 0.25, 0.3888], ["Te", "2e", 0.4117, 0.25, 0.6506], ["Te", "2e", 0.7617, 0.25, 0.0343], ["Te", "2e", 0.9452, 0.25, 0.6341]], "relaxed_in": "r²SCAN+rVV10", "starting_structure": "a calculated one from the Alexandria database"}, "values": {"filled_shells": {"Tl 6s": {"electrons_per_atom": 1.9, "centre_eV": -5.08, "lower_mark_eV": -6.4, "upper_mark_eV": -1.4}, "Tl 6p": {"electrons_per_atom": 1.1, "centre_eV": null, "lower_mark_eV": null, "upper_mark_eV": -1.4}, "Mn 3d": {"electrons_per_atom": 5.4, "centre_eV": -3.41, "lower_mark_eV": -4.2, "upper_mark_eV": -1.7}, "Te 5s": {"electrons_per_atom": 1.8, "centre_eV": -10.94, "lower_mark_eV": -11.7, "upper_mark_eV": -8.6}, "Te 5p": {"electrons_per_atom": 4.8, "centre_eV": -2.38, "lower_mark_eV": -4.5, "upper_mark_eV": -0.9}}, "shares_within_0.3_eV_of_the_valence_band_top_percent": {"Te 5p": 80, "Tl 6s": 7, "Mn 3d": 6, "Tl 6p": 2, "Te 5s": 1, "the rest": 4}, "shares_within_0.3_eV_of_the_conduction_band_bottom_percent": {"Te 5p": 66, "Mn 3d": 18, "Tl 6p": 8, "Tl 6s": 3, "Te 5s": 2, "the rest": 3}, "shares_of_the_highest_filled_state_percent": {"Te 5p": 81, "Tl 6s": 8, "Mn 3d": 5, "Tl 6p": 2, "Te 5s": 1, "the rest": 3}, "shares_of_the_lowest_empty_state_percent": {"Te 5p": 61, "Mn 3d": 17, "Tl 6p": 10, "Tl 6s": 5, "Te 5s": 3, "the rest": 4}}, "ground_state": {"method": "r²SCAN+rVV10", "program": "our DFT code", "energy_above_hull_meV_per_atom": 58, "magnetic_order": "antiferromagnetic"}, "notes_on_the_results": {"notes": ["Part of Tl 6p lies far down, among the s bands, which pull its lower mark down to −11.1 eV, and can pull its centre too, which comes out at −4.50 eV, so neither is given as a value.", "The remaining notes are on the crystal's structure and ground state.", "Against the structure on which the magnetic orders were first compared, the lowest one's relaxation strains the crystal by up to 2.5% and shifts atoms by up to 0.12 Å.", "Calculated moments can open a gap as narrow as this crystal's in one that is really a metal, as r²SCAN's do in TaSe₂, though a real gap may also be wider."]}, "run_times": {"this_property": ["Our DFT code, r²SCAN+rVV10 single point with density of states (24 atoms, 63 k-points, 280-point k-mesh for the density of states, spin-polarised): 5.1 min on 16 vCPUs (Intel Xeon)."]}}